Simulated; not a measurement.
{"formula": "Na2Ti3O7", "space_group": "P2_1/m", "property": "the gap and the moments in a hybrid functional", "method": {"name": "a hybrid functional, starting from the crystal as relaxed in r²SCAN", "program": "dft", "settings": {"hybrid": "PBE0"}, "run_in": "PBE0", "as_run": ["The DFT code calculated the crystal as relaxed in r²SCAN, with no atom moved, in PBE0, which has 25% exact exchange at every range, with the rest of exchange and correlation from PBE."], "in_general": "Bands and any moments are made self-consistent in the hybrid from the ground state's magnetic order, with atoms held and without spin–orbit coupling. The less a crystal screens, the more exact exchange it needs. In our tests against 125 nonmagnetic solids' measured gaps, HSE06 was mostly nearer where PBE0 gave under 5 eV, which averaged 0.5 too wide. PBE0 was nearer above. Beyond 6.5 eV both fell short. The DFT code gives the levels and the moments, and our own scripts find the band edges among them."}, "notes": ["The DFT code calculated the crystal as relaxed in r²SCAN, with no atom moved, in PBE0, which has 25% exact exchange at every range, with the rest of exchange and correlation from PBE."], "structure": {"cell": {"a": 8.551, "b": 3.784, "c": 9.137, "beta": 101.72}, "sites": [["Na", "2e", -0.0015, 0.25, 0.1585], ["Na", "2e", 0.1811, 0.25, 0.5854], ["Ti", "2e", 0.5313, 0.25, 0.2802], ["Ti", "2e", 0.6473, 0.25, 0.985], ["Ti", "2e", 0.7496, 0.25, 0.6763], ["O", "2e", 0.3034, 0.25, 0.3171], ["O", "2e", 0.415, 0.25, 0.0436], ["O", "2e", 0.5153, 0.25, 0.7535], ["O", "2e", 0.6497, 0.25, 0.4626], ["O", "2e", 0.7189, 0.25, 0.1876], ["O", "2e", 0.8255, 0.25, 0.9087], ["O", "2e", 0.9445, 0.25, 0.6532]], "relaxed_in": "r²SCAN", "starting_structure": "a measured one from the Crystallography Open Database"}, "values": {"band_gap_by_PBE0_in_eV": 5.58}, "notes_on_the_results": {"notes": ["Band gap (PBE0): 5.58 eV, indirect, from Γ to the zone-boundary point k = (0, 0, 0.5). The least direct gap is 5.61 eV, at Γ. r²SCAN's own gap is 3.57 eV, and its least direct gap is 3.58 eV. Here k is in the reciprocal axes of the conventional cell."]}, "run_times": {"this_calculation": ["PBE0 single point with band energies (24 atoms, 30 k-points, bands at 7 k-points): 1.7 min on 16 vCPUs (AMD EPYC)."]}}